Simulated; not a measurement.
{"material": "P6₄22 TaSi₂(10-10) on P6₃/mmc La(0001)", "family": "joints between two conductors", "design": {"substrate": "La", "film": "TaSi2", "fit": 1}, "method": "One abrupt interface between two stoichiometric slabs in vacuum, at 0 K, with the film strained to the substrate. Indices are on the axes of each space group's standard setting. Each crystal was relaxed beforehand in r²SCAN+rVV10 in VASP. The learned potential PET-MAD ranked its faces and endings, and with D3 chose the arrangement, and but for magnetic metals and some other magnets set the film's thinning and inner displacements and each slab's far face, which DFT holds as they are. r²SCAN+rVV10 in our DFT code (PAW, 480 eV, dipole correction) relaxed up to 6 Å on each side of the interface, and the same atoms of each slab alone, for up to three pairs of endings. The values are those of the pair with the highest work of separation less the cost of its two cuts, which is the potential's less what the bare slabs gain in DFT.", "check_against_measurements": {"summary": "The works were compared with published values for 30 pairs. The 6 pairs of solid elements, whose values rest on estimated surface energies, were 0.27 J/m² off (root mean square), but the 24 of a metal on a carbide, nitride or boride, mostly measured as liquid drops and then raised by 28% (the median by which the solid metals' calculated surface energies exceed their liquids' measured surface tensions), were 1.3 J/m² too high on average, and their differences hardly beat predicting none (1.15 against 1.26 J/m²). The work functions of 41 faces, nearly all of elements, were 0.31 eV off, and 0.11 eV too low on average. Works between other compounds, and the distance, are unchecked. About a fifth of the library was added after this comparison: most of its magnets, ordered alloys and semimetals, every crystal of over 24 atoms, and those with Pr, Nd or a noble gas.", "properties": {"work of separation": {"bar": "missed, with an error in a change of 1.18 J/m², against a bar of 0.45 and 1.44 for predicting no change", "least_change_taken_as_resolved": "1.45 J/m²"}, "contact potential": {"bar": "missed, with an error in a change of 0.41 eV, against a bar of 0.30 and 0.82 for predicting no change", "least_change_taken_as_resolved": "0.45 eV"}}}, "warnings": ["Nothing tests how far the two crystals would react in time, or whether this interface could be grown. Other faces, endings or oxygen contents can give very different values."], "caution": "Some of these results are doubtful; see the notes after them.", "substrate": {"formula": "La", "space_group": "P6_3/mmc", "lattice_lengths_A": [3.75, 3.75, 11.956], "face": "(0001)", "cells_in_the_ending": 1, "outer_planes_before_relaxing": "La, La at 3.0 Å", "bare_work_function_eV": 3.36}, "film": {"formula": "TaSi2", "space_group": "P6_422", "lattice_lengths_A": [4.767, 4.767, 6.553], "face": "(10-10)", "cells_in_the_ending": 1, "outer_planes_before_relaxing": "Ta, Si₂ at 0.7 Å, Si at 1.3 Å, Ta₂ at 2.1 Å", "on_the_relaxed_bare_face": "each element's outermost atom lies at a depth of 0.0 Å for Ta and 0.3 Å for Si", "note": "The lattice lengths are the unstrained crystal's, and the bare levels the strained film's.", "bare_work_function_eV": 3.81}, "fit": "4 cells of TaSi₂(10-10) on 10 of La(0001), with [0001] along [1-100], in 121.8 Å² and 148 atoms; the film is strained by −0.9% and −1.7% in the plane and +0.6% along its normal", "values": {"work_of_separation_J_per_m2": 2.94, "shortest_distance_across_A": 2.79, "contact_potential_eV": 0.45}, "standard_errors": {"work_of_separation_J_per_m2": 0.01, "contact_potential_eV": 0.37, "shortest_distance_across_A": 0.03}, "definitions": {"work_of_separation_J_per_m2": "The energy to part the interface into two relaxed slabs, with the film still strained.", "shortest_distance_across_A": "The shortest distance between an atom of the substrate and one of the film.", "contact_potential_eV": "The film's work function less the substrate's, on the bare faces that join.", "standard_errors": "Rough allowances for tied endings, a field in a slab, charge in r²SCAN's bands or a semimetal's gap on the k-mesh. They aren't statistical, and leave out the method's own error."}, "search": ["the learned potential PET-MAD, with D3's dispersion, relaxed 32 placings of 2 pairs of endings, and has a work of separation of 3.07 J/m² for this one", "La ends, before relaxing and in one cell of its face, in La, La at 3.0 Å", "TaSi₂ ends, before relaxing and in one cell of its face, in Ta, Si₂ at 0.7 Å, Si at 1.3 Å, Ta₂ at 2.1 Å", "TaSi₂ is chiral, and the search may have laid it in either hand"], "other_endings": ["in the same DFT with TaSi₂ ending in Si₂, Si at 0.7 Å, Ta₂ at 1.4 Å, Si at 2.2 Å, which ranks 0.00 J/m² behind: contact potential +1.19 eV and work of separation 2.93 J/m², with a bare work function of 4.54 eV for TaSi₂ and Si–La nearest across (its joined cell's furthest atom, of La, moved 2.65 Å; less sure, for a rearranged joined cell and a slab that may have changed form)", "another pair of endings ties with the first, in this ranking or in the potential's alone, so its values could have come first"], "bonding": "shortest distance across 2.79 Å (Si–La, the film's atom first); contacts within 1.17 times their covalent radii and 0.7 Å of both atoms' shortest: Si–La 25.5 per nm² at 2.79–3.61 Å, Ta–La 9.0 per nm² at 2.85–3.69 Å", "structure": {"cell_A": [[0.0, 6.496, 0.0], [-18.751, 0.0, 0.0], [0.0, 0.0, 35.84]], "symbols": "La La La La La La La La La La La La La La La La La La La La La La La La La La La La La La La La La La La La La La La La Si Si Si Ta Ta Si Si Si Ta Si Si Si Ta Ta Si Si Si Ta Si Si Si Ta Ta Si Si Si Ta Si Si Si Ta Ta Si Si Si Ta Si Si Si Ta Ta Si Si Si Ta Si Si Si Ta Ta Si Si Si Ta Si Si Si Ta Ta Si Si Si Ta Si Si Si Ta Ta Si Si Si Ta Si Si Si Ta Ta Si Si Si Ta Si Si Si Ta Ta Si Si Si Ta Si Si Si Ta Ta Si Si Si Ta Si Si Si Ta Ta Si Si Si Ta", "substrate_atoms": 40, "positions_from_the_learned_potential_A": [[-15.0, 2.16, 6.89], [-14.99, 6.48, 9.65], [-13.33, 1.54, 12.35], [-15.65, 6.47, 14.57], [-16.87, 5.41, 6.89], [-16.86, 3.24, 9.65], [-15.35, 4.08, 12.67], [-17.32, 2.88, 15.92], [-11.25, 2.16, 6.89], [-11.24, 6.48, 9.65], [-9.58, 1.12, 12.59], [-12.69, 0.21, 15.41], [-13.12, 5.41, 6.89], [-13.11, 3.24, 9.65], [-11.72, 4.8, 12.53], [-13.13, 3.45, 16.03], [-7.5, 2.16, 6.89], [-7.49, 6.48, 9.65], [-5.83, 1.39, 12.99], [-8.92, 6.25, 15.98], [-9.37, 5.41, 6.89], [-9.36, 3.24, 9.65], [-7.6, 4.6, 12.7], [-10.3, 3.18, 14.74], [-3.75, 2.16, 6.89], [-3.74, 6.48, 9.65], [-2.0, 0.91, 13.3], [-4.54, 6.18, 15.96], [-5.62, 5.41, 6.89], [-5.61, 3.24, 9.65], [-4.12, 4.42, 12.72], [-7.3, 3.2, 15.99], [-18.75, 2.16, 6.89], [-18.74, 6.48, 9.65], [-17.58, 1.23, 12.36], [-18.38, 6.0, 16.3], [-1.87, 5.41, 6.89], [-1.86, 3.24, 9.65], [-0.19, 4.5, 12.78], [-2.92, 3.27, 15.98], [-9.43, 3.37, 28.95], [-7.45, 5.98, 28.95], [-10.79, 1.42, 28.49], [-7.2, 3.61, 27.75], [-9.68, 5.74, 27.75], [-8.44, 1.43, 27.14], [-7.35, 5.75, 26.32], [-9.53, 3.6, 26.32], [-6.1, 1.43, 25.69], [-7.31, 3.58, 25.04], [-9.57, 5.78, 25.04], [-8.44, 1.43, 24.42], [-9.61, 3.6, 23.65], [-7.27, 5.75, 23.65], [-6.1, 1.43, 22.92], [-9.66, 5.75, 22.23], [-7.21, 3.6, 22.25], [-8.44, 1.43, 21.59], [-9.66, 3.58, 20.91], [-7.21, 5.77, 20.94], [-10.79, 1.42, 20.28], [-7.26, 3.57, 19.58], [-9.56, 5.76, 19.56], [-8.42, 1.45, 18.67], [-7.03, 5.64, 18.14], [-9.74, 3.78, 17.93], [-6.06, 1.42, 17.69], [-14.12, 3.37, 28.95], [-12.14, 5.98, 28.95], [-15.48, 1.42, 28.49], [-11.89, 3.61, 27.75], [-14.37, 5.74, 27.75], [-13.13, 1.43, 27.14], [-12.04, 5.75, 26.32], [-14.22, 3.6, 26.32], [-10.79, 1.43, 25.69], [-12.0, 3.58, 25.04], [-14.26, 5.78, 25.04], [-13.13, 1.43, 24.42], [-14.3, 3.6, 23.65], [-11.96, 5.75, 23.65], [-10.79, 1.43, 22.89], [-14.37, 5.77, 22.23], [-11.9, 3.6, 22.22], [-13.13, 1.42, 21.6], [-14.36, 3.59, 20.98], [-11.9, 5.77, 20.9], [-15.47, 1.42, 20.3], [-11.97, 3.58, 19.52], [-14.27, 5.74, 19.52], [-13.06, 1.33, 18.51], [-11.64, 5.63, 17.96], [-14.46, 3.34, 18.47], [-10.73, 1.5, 17.59], [-0.06, 3.37, 28.95], [-16.83, 5.98, 28.95], [-1.41, 1.42, 28.49], [-16.58, 3.61, 27.75], [-0.31, 5.74, 27.75], [-17.82, 1.43, 27.14], [-16.73, 5.75, 26.32], [-0.16, 3.6, 26.32], [-15.48, 1.43, 25.69], [-16.69, 3.58, 25.04], [-0.2, 5.78, 25.04], [-17.82, 1.43, 24.42], [-0.24, 3.6, 23.65], [-16.65, 5.75, 23.65], [-15.48, 1.43, 22.9], [-0.3, 5.76, 22.26], [-16.6, 3.61, 22.22], [-17.82, 1.42, 21.59], [-0.3, 3.58, 20.96], [-16.59, 5.78, 20.88], [-1.43, 1.43, 20.32], [-16.72, 3.63, 19.54], [-0.25, 5.78, 19.62], [-17.83, 1.44, 18.7], [-15.58, 5.1, 17.27], [-0.37, 3.63, 18.17], [-15.49, 1.14, 17.64], [-4.75, 3.37, 28.95], [-2.77, 5.98, 28.95], [-6.1, 1.42, 28.49], [-2.52, 3.61, 27.75], [-4.99, 5.74, 27.75], [-3.75, 1.43, 27.14], [-2.67, 5.75, 26.32], [-4.85, 3.6, 26.32], [-1.41, 1.43, 25.69], [-2.62, 3.58, 25.04], [-4.89, 5.78, 25.04], [-3.76, 1.43, 24.42], [-4.93, 3.6, 23.65], [-2.58, 5.75, 23.65], [-1.41, 1.43, 22.92], [-4.98, 5.76, 22.26], [-2.53, 3.6, 22.25], [-3.75, 1.43, 21.64], [-4.96, 3.59, 20.94], [-2.53, 5.77, 20.95], [-6.07, 1.44, 20.36], [-2.6, 3.57, 19.58], [-4.88, 5.8, 19.6], [-3.72, 1.43, 18.6], [-2.45, 5.65, 18.11], [-4.99, 3.69, 18.14], [-1.41, 1.39, 17.61]], "relaxed_positions_A": [[-15.0, 2.16, 6.89], [-14.99, 6.48, 9.65], [-13.08, 1.24, 12.42], [-15.48, 6.32, 14.8], [-16.87, 5.41, 6.89], [-16.86, 3.24, 9.65], [-15.05, 4.12, 12.61], [-17.04, 2.83, 16.04], [-11.25, 2.16, 6.89], [-11.24, 6.48, 9.65], [-9.41, 0.99, 12.46], [-12.42, 0.5, 15.63], [-13.12, 5.41, 6.89], [-13.11, 3.24, 9.65], [-11.45, 4.5, 12.52], [-12.91, 3.79, 16.24], [-7.5, 2.16, 6.89], [-7.49, 6.48, 9.65], [-5.78, 1.21, 13.02], [-8.75, 6.29, 16.05], [-9.37, 5.41, 6.89], [-9.36, 3.24, 9.65], [-7.52, 4.46, 12.61], [-9.97, 2.99, 14.87], [-3.75, 2.16, 6.89], [-3.74, 6.48, 9.65], [-1.73, 1.06, 13.19], [-4.15, 6.2, 16.14], [-5.62, 5.41, 6.89], [-5.61, 3.24, 9.65], [-3.88, 4.32, 12.86], [-7.11, 3.28, 16.17], [-18.75, 2.16, 6.89], [-18.74, 6.48, 9.65], [-17.16, 1.18, 12.47], [-18.26, 5.95, 16.41], [-1.87, 5.41, 6.89], [-1.86, 3.24, 9.65], [-0.04, 4.38, 12.73], [-2.86, 3.18, 16.18], [-9.25, 3.36, 29.24], [-7.27, 5.97, 29.25], [-10.61, 1.41, 28.78], [-7.02, 3.6, 28.04], [-9.5, 5.73, 28.04], [-8.26, 1.42, 27.43], [-7.17, 5.74, 26.62], [-9.35, 3.59, 26.61], [-5.92, 1.42, 25.98], [-7.13, 3.57, 25.33], [-9.39, 5.77, 25.33], [-8.26, 1.42, 24.71], [-9.43, 3.6, 23.94], [-7.09, 5.74, 23.94], [-5.92, 1.42, 23.18], [-9.48, 5.74, 22.49], [-7.04, 3.59, 22.5], [-8.26, 1.42, 21.86], [-9.48, 3.58, 21.14], [-7.02, 5.75, 21.19], [-10.59, 1.44, 20.55], [-7.09, 3.56, 19.82], [-9.41, 5.75, 19.77], [-8.21, 1.36, 18.88], [-6.89, 5.64, 18.35], [-9.93, 4.03, 17.84], [-5.87, 1.39, 17.91], [-13.94, 3.36, 29.24], [-11.96, 5.97, 29.25], [-15.3, 1.41, 28.78], [-11.71, 3.6, 28.04], [-14.19, 5.73, 28.04], [-12.95, 1.42, 27.43], [-11.86, 5.74, 26.62], [-14.04, 3.59, 26.61], [-10.61, 1.42, 25.98], [-11.82, 3.57, 25.33], [-14.08, 5.77, 25.33], [-12.95, 1.42, 24.71], [-14.12, 3.6, 23.94], [-11.78, 5.74, 23.94], [-10.61, 1.42, 23.17], [-14.18, 5.75, 22.49], [-11.72, 3.6, 22.48], [-12.95, 1.42, 21.84], [-14.22, 3.57, 21.22], [-11.69, 5.77, 21.17], [-15.31, 1.4, 20.53], [-11.81, 3.61, 19.76], [-14.06, 5.72, 19.75], [-12.9, 1.38, 18.85], [-11.58, 5.78, 18.24], [-14.31, 3.34, 18.62], [-10.53, 1.6, 17.86], [0.12, 3.36, 29.24], [-16.65, 5.97, 29.25], [-1.23, 1.41, 28.78], [-16.4, 3.6, 28.04], [-0.13, 5.73, 28.04], [-17.64, 1.42, 27.43], [-16.55, 5.74, 26.62], [0.02, 3.59, 26.61], [-15.3, 1.42, 25.98], [-16.51, 3.57, 25.33], [-0.02, 5.77, 25.33], [-17.64, 1.42, 24.71], [-0.06, 3.6, 23.94], [-16.47, 5.74, 23.94], [-15.3, 1.42, 23.17], [-0.1, 5.75, 22.51], [-16.43, 3.6, 22.49], [-17.63, 1.42, 21.86], [-0.14, 3.57, 21.21], [-16.4, 5.77, 21.13], [-1.23, 1.42, 20.57], [-16.55, 3.61, 19.79], [-0.04, 5.76, 19.85], [-17.63, 1.45, 18.9], [-15.56, 5.11, 17.62], [-0.2, 3.63, 18.36], [-15.29, 1.13, 17.86], [-4.57, 3.36, 29.24], [-2.59, 5.97, 29.25], [-5.92, 1.41, 28.78], [-2.34, 3.6, 28.04], [-4.81, 5.73, 28.04], [-3.57, 1.42, 27.43], [-2.49, 5.74, 26.62], [-4.67, 3.59, 26.61], [-1.23, 1.42, 25.98], [-2.44, 3.57, 25.33], [-4.71, 5.77, 25.33], [-3.58, 1.42, 24.71], [-4.75, 3.6, 23.94], [-2.4, 5.74, 23.94], [-1.23, 1.42, 23.18], [-4.79, 5.74, 22.51], [-2.36, 3.59, 22.52], [-3.57, 1.42, 21.86], [-4.81, 3.57, 21.19], [-2.33, 5.76, 21.19], [-5.91, 1.41, 20.58], [-2.43, 3.57, 19.82], [-4.71, 5.76, 19.82], [-3.54, 1.41, 18.88], [-2.16, 5.59, 18.29], [-4.87, 3.67, 18.35], [-1.22, 1.37, 17.87]], "largest_force_eV_per_A": 0.075}, "notes_on_the_results": {"warnings": ["The joined cell has rearranged, moving an atom of La in La by 1.5 Å and an atom of Si in TaSi₂ by 1.4 Å, and another search could end elsewhere.", "In the joined cell, through much of the slab of La, some distances between neighbours have changed by about 0.4 Å beyond any strain, so it may no longer have the structure that is named."]}, "run_times": ["structure search with the learned potential PET-MAD and D3 (148 atoms): 222 s on 16 vCPUs (Intel Xeon).", "r²SCAN+rVV10 relaxation of a slab in our DFT code, 5 runs (108 to 148 atoms): 265 to 3,205 s each on 16 vCPUs (Intel Xeon).", "r²SCAN+rVV10 single point of a slab in our DFT code, 4 runs (108 to 148 atoms): 146 to 690 s each on 16 vCPUs (Intel Xeon).", "r²SCAN+rVV10 relaxation of a slab in our DFT code (40 atoms): 815 s on 16 vCPUs (Intel Xeon).", "r²SCAN+rVV10 single point of a slab in our DFT code (40 atoms): 389 s on 16 vCPUs (Intel Xeon)."]}